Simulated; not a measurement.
{"formula": "La8RhIr3Au3", "space_group": "R-3m", "property": "Mössbauer parameters", "of": {"nucleus": "193Ir"}, "method": {"name": "r²SCAN", "program": "dft", "known_error": "These runs use's own PAW data, which differ from the ground state's."}, "notes": ["Spin–orbit coupling is left out, which can move the gradients at and beside Ir and Au. In our tests it moved some heavy elements' by next to nothing, and Bi's in Bi₂Se₃ by over half."], "structure": {"cell": {"a": 8.458, "c": 21.529}, "sites": [["La", "6c", 0, 0, 0.2607], ["La", "18h", 0.165, 0.835, 0.0719], ["Rh", "3a", 0, 0, 0], ["Ir", "9e", 0.5, 0, 0], ["Au", "9d", 0.5, 0, 0.5]], "relaxed_in": "r²SCAN", "starting_structure": "a calculated one from the Alexandria database"}, "values": {"sites": {"Ir": {"isomer_shift_mm_per_s": 3.68, "quadrupole_splitting_mm_per_s": -0.66, "Vzz_1e21_V_per_m2": -4.27, "asymmetry": 0.0, "Vzz_axis": "at 46° to its shortest bond (to La)"}}}, "ground_state": {"method": "r²SCAN", "program": "dft", "energy_above_hull_meV_per_atom": 34, "magnetic_order": "none"}, "notes_on_the_results": {"notes": ["The parameters are for atoms at rest. Velocities are for the γ ray of 73 keV. The splitting has the sign of eQVzz, for the ground level's tabulated quadrupole moment Q of +751 mb (Stone, IAEA, INDC(NDS)-0833, 2021).", "At Ir, a coarser mesh of k-points changes the quadrupole splitting by 0.08 mm/s.", "By Löwdin's projections in the DFT code, Ir's d orbitals hold 8.17 electrons, and dxy + dx²−y² − (dxz + dyz)/2 − dz² is −0.03, with z along the axis of Vzz. These counts move charge from anions to cations, so they compare only between sites with like neighbours, and to about 0.03 electron. A positive imbalance makes Vzz more positive, but uneven p orbitals, which aren't counted, often outweigh it.", "The isomer shift is against Ir metal, from the density at the nucleus by a straight line that is fitted to the measured shifts of 7 sites. So few sites make the known error itself unsure, and five of them are complex ions, which we calculated in salts of our own choice."]}, "run_times": {"this_property": ["r²SCAN single point with electric field gradients (15 atoms, 432 k-points): 2.1 min on 4 vCPUs (Intel Xeon).", "r²SCAN single point with electric field gradients on a coarser k-mesh as a check (15 atoms, 6×6×6 k-mesh): 74 s on 4 vCPUs (Intel Xeon).", "r²SCAN single point (15 atoms, 6×6×6 k-mesh): 20 s on 16 vCPUs (AMD EPYC).", "Together these used 19 vCPU-minutes."]}}